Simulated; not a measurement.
{"formula": "MoPO4", "space_group": "Cmcm", "property": "lattice thermal conductivity", "of": {"temperature_K": 300}, "method": {"name": "the phonons' Boltzmann equation with three-phonon, four-phonon and isotope scattering but none by spins, and wave-like tunnelling between branches, on forces from r²SCAN+U", "program": "The DFT code, phono3py 4.13 and FourPhonon 1.3, with our own scripts for the force constants", "known_error": "In our test of r²SCAN near 300 K on 44 crystals that are bonded in three dimensions, it lay typically 13% above single crystals' measured values and 50% above polycrystals', and one in ten was off by a factor of 2. None of those was a metal or a magnet, or held hydrogen."}, "notes": ["The conductivity is a mean over directions, for the perfect lattice as it is at 0 K, whether or not that survives to this temperature.", "The force constants were fitted to the forces in 58 randomly displaced supercells, with Born charges found by perturbation theory with PBEsol+U, on the crystal as relaxed in that, with a U of 4.38 eV on Mo.", "The strongest bonds set the cubic forces' share, which says little of a loosely held atom.", "The carriers' medians are weighted by the heat that each mode carries, and that of the free path needn't be the product of the other two. These medians follow whichever modes still carry the heat, so more scattering can raise them.", "Branches are counted from the lowest at each wavevector.", "The phonons' mesh has 630 wavevectors, and a listed mode's share of the heat is that of all its equivalent wavevectors together. The modes nearest Γ also stand for the longer waves that the mesh misses, so their shares, and those of the lowest frequencies, depend on the mesh.", "Tunnelling between branches is in the conductivity, and is left out of the shares of the heat and of the medians.", "The grains' walls are taken to scatter every phonon. The values by axis within one grain include tunnelling.", "The crystal is taken as perfectly ordered, and any mixing of its elements on one kind of site, as in a solid solution, would usually lower the conductivity, and greatly if their masses differ widely.", "An element's sites are numbered in the order in which the structure lists them.", "The heat capacity and the diffusivity too are the vibrations' alone.", "Wavevectors q are in the reciprocal axes of the conventional cell. After ≡ comes the shortest equivalent one.", "The remaining notes are on the crystal's structure and ground state.", "The gap in r²SCAN+U may be too narrow, but a U on Mo or W can also open a gap in a crystal that is really a metal.", "r²SCAN+U can choose the wrong magnetic order, or give one to a crystal that really has none."], "caution": "The crystal's structure or ground state is in some doubt; see the notes after the results.", "values": {"conductivity_W_per_m_K": 25, "conductivity_by_axis_W_per_m_K": {"a": 32, "b": 20, "c": 25}, "isotopically_pure_conductivity_W_per_m_K": 26, "conductivity_in_100_nm_grains_W_per_m_K": 12, "conductivity_by_axis_within_one_100_nm_grain_W_per_m_K": {"a": 16, "b": 8.4, "c": 12}, "frequency_below_which_heat_is_carried_in_100_nm_grains_cm-1": {"50%": 114, "90%": 234}, "percent_of_heat_by_the_lowest_three_branches_in_100_nm_grains": 67, "lattice_thermal_diffusivity_mm2_per_s": 11, "isochoric_heat_capacity_MJ_per_m3_K": 2.27, "heat_carriers": {"median_free_path_nm": 110, "median_speed_km_per_s": 3.7, "median_lifetime_ps": 23, "percent_of_heat_capacity_that_carries_half_the_heat": 1.1}, "frequency_below_which_heat_is_carried_cm-1": {"50%": 73, "90%": 174}, "percent_of_heat_by_frequency_cm-1": {"0 to 25": 4, "25 to 50": 27, "50 to 75": 20, "75 to 100": 14, "100 to 125": 12, "125 to 150": 9, "150 to 175": 5, "175 to 200": 3, "200 to 225": 1, "225 to 250": 1, "over 250": 4}, "percent_of_heat_by_branch": {"1": 31, "2": 25, "3": 27, "4": 4, "5": 4, "6": 2, "7 to 36": 8}, "modes_that_carry_the_most_heat": [{"branch": 3, "at": "q = (1/9, 0, 0)", "equivalent_wavevectors": 2, "frequency_cm-1": 56, "speed_km_per_s": 7.8, "lifetime_ps": 84, "percent_of_heat": 3.1}, {"branch": 3, "at": "q = (1/9, 1/5, 0)", "equivalent_wavevectors": 4, "frequency_cm-1": 69, "speed_km_per_s": 6.8, "lifetime_ps": 54, "percent_of_heat": 3.0}, {"branch": 1, "at": "q = (1/9, 1/5, 1/7)", "equivalent_wavevectors": 8, "frequency_cm-1": 41, "speed_km_per_s": 3.7, "lifetime_ps": 95, "percent_of_heat": 2.8}, {"branch": 3, "at": "q = (0, 1/5, 0)", "equivalent_wavevectors": 2, "frequency_cm-1": 45, "speed_km_per_s": 5.4, "lifetime_ps": 110, "percent_of_heat": 2.5}, {"branch": 3, "at": "q = (0, 0, 1/7)", "equivalent_wavevectors": 2, "frequency_cm-1": 43, "speed_km_per_s": 5.8, "lifetime_ps": 100, "percent_of_heat": 2.3}, {"branch": 1, "at": "q = (1/9, 0, 0)", "equivalent_wavevectors": 2, "frequency_cm-1": 22, "speed_km_per_s": 3.1, "lifetime_ps": 360, "percent_of_heat": 2.2}, {"branch": 2, "at": "q = (0, 0, 1/7)", "equivalent_wavevectors": 2, "frequency_cm-1": 35, "speed_km_per_s": 4.9, "lifetime_ps": 120, "percent_of_heat": 1.9}, {"branch": 2, "at": "q = (0, 1/5, 1/7)", "equivalent_wavevectors": 4, "frequency_cm-1": 42, "speed_km_per_s": 4.2, "lifetime_ps": 88, "percent_of_heat": 1.8}], "heat_capacity_weighted_anharmonic_linewidth_percent_of_frequency": 0.93, "cubic_forces_at_classical_thermal_displacements_percent_of_harmonic": 13, "four_phonon_percent_of_heat_carrying_phonons_scattering": 5, "tunnelling_percent_of_conductivity": 1}, "structure": {"cell": {"a": 5.301, "b": 8.093, "c": 6.625}, "sites": [["Mo", "4a", 0, 0, 0], ["P", "4c", 0, 0.352, 0.25], ["O", "8f", 0, 0.2538, 0.0567], ["O", "8g", 0.2401, 0.4667, 0.25]], "relaxed_in": "r²SCAN+U (U = 2.7 eV on Mo)", "starting_structure": "a calculated one from the Alexandria database"}, "ground_state": {"method": "r²SCAN+U", "program": "dft", "energy_above_hull_meV_per_atom": 0, "magnetic_order": "antiferromagnetic"}, "notes_on_the_results": {"notes": ["The forces are those of the antiferromagnetic state that was calculated, at 0 K. Its spins then have less symmetry than the crystal, so the fit averages the force constants over their domains, and misses the harmonic forces by 0.3%. Heat that the spins carry is left out, and so is their scattering of phonons. That scattering would lower the lattice's part, above all where the spins are disordered. In our test at 300 K, MnF₂, MnO and MnTe, and NiO and Fe₂O₃ with a U, came out at 0.7 to 1.4 times their measured conductivities, but Cr₂O₃ at 3.4 times.", "The conductivity would be 5% higher without four-phonon scattering, and unchanged in the relaxation-time approximation.", "Our own correction for the longest sound waves, which phono3py's mesh samples poorly, gives 15% of the conductivity.", "By the fitted force constants, the lowest optical mode at Γ is 161 cm⁻¹, moving the atoms mostly along b, with 67% of its kinetic energy on Mo and 33% on O (31% on O1); and the lowest mode of the waves that double the cell, at the zone-boundary point q = (1, 0, 0) ≡ (0, 1, 0), is 93 cm⁻¹, with 72% of its kinetic energy on Mo and 26% on O (13% on O2 and 12% on O1). A mode can be low because its atoms are heavy, so these shares needn't show which atom is held most loosely.", "A separate calculation of its harmonic spectrum, by frozen waves, found no imaginary mode at its own wavevectors.", "The remaining notes are on the crystal's structure and ground state.", "Learned potentials relaxed some other structures of this formula and put them higher, and DFT didn't calculate them, so one may still be lower.", "The lowest calculated mixture of competing phases rests on the fitted energy of Mo, with which that metal's compounds are usually off by 0.1 eV for each of its atoms, and seldom by over 0.3. Alloys and other metal-rich compounds of Mo are left out in r²SCAN+U, and one of them might lower the mixture.", "A U works against bonds between atoms of Mo or W, and favours moments in their place. In this crystal, atoms of Mo or W have moments, and their polyhedra share edges or faces. Not all such neighbours really bond. But if these do, their moments, their couplings and the gap may be false, and a form with shorter bonds may be more stable. An oxide may also seem much more stable than it is: of 36 with such moments, the U lowered the energy above the hull in 28, and by over 100 meV per atom in 11."]}, "run_times": {"this_property": ["Drawing of randomly displaced supercells: 3 s on 4 vCPUs (AMD EPYC).", "r²SCAN+U single point, 62 runs (spin-polarised): from 12 s (96 atoms, 4 k-points) to 63 s (120 atoms, 6 k-points) on 16 vCPUs, summing to 27 min.", "PBEsol+U single point (24 atoms, 36 k-points, spin-polarised): 16 s on 4 vCPUs (AMD EPYC).", "PBEsol+U single point (24 atoms, 144 k-points, spin-polarised): 14 s on 16 vCPUs (AMD EPYC).", "PBEsol+U relaxation (24 atoms, 36 k-points, spin-polarised, 6 steps): 12 s on 16 vCPUs (AMD EPYC).", "PBEsol+U single point with band energies, 2 runs (24 atoms, 144 k-points, spin-polarised): 17 s (bands at 17 k-points) and 26 s (bands at 95 k-points) on 16 vCPUs (AMD EPYC).", "PBEsol+U DFPT permittivity and Born charges with their ground state (24 atoms, 36 k-points, further k-points of its own for the field's response, spin-polarised): 31 s on 16 vCPUs (AMD EPYC).", "phono3py and FourPhonon, phonon Boltzmann transport with three-phonon scattering and randomly sampled four-phonon processes, after a fit of force constants to given forces (12 atoms, 630 three-phonon q-points): 4.4 min on 16 vCPUs (AMD EPYC).", "Together these used 8.9 vCPU-hours."]}}